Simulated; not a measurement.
{"formula": "Mn3Sn(PO4)6", "space_group": "P1", "property": "electric field gradients and quadrupole couplings", "method": {"name": "r²SCAN+U (U = 1.7 eV on Mn)", "program": "dft", "known_error": "In our tests on 74 crystals, none a known magnet or with a U, 83 quadrupole couplings lay typically 10% from the measured ones, but small ones can be far off, and in four salts with nearly degenerate d orbitals Fe's Mössbauer splittings were mostly 1.6 to 3 times too large."}, "notes": ["The gradients are for atoms at rest. Vzz is the tensor's principal value of largest size. A coupling is the size of eQVzz/h, for the isotope's tabulated quadrupole moment Q (Stone, IAEA, INDC(NDS)-0833, 2021). A site's number counts its element's sites in the structure's order.", "Spin–orbit coupling is left out, which can move the gradients at and beside Sn. In our tests it moved some heavy elements' by next to nothing, and Bi's in Bi₂Se₃ by over half.", "The gradients are those of the magnetic state, whose order, uneven filling of the orbitals or slight distortion can give a site a gradient or an asymmetry that the structure's symmetry forbids. Where it makes a site's atoms differ, the largest is given. An NQR line leaves out the hyperfine field of that order, which would split it.", "The remaining notes are on the crystal's structure and ground state.", "In our tests on oxides, the gap in r²SCAN with a U missed measured ones by 0.5 eV on average, and was about as often too wide as too narrow.", "r²SCAN+U can choose the wrong magnetic order, or give one to a crystal that really has none."], "caution": "Some of these results are doubtful; see the notes after them.", "values": {"sites": {"Mn1": {"Vzz_1e21_V_per_m2": 0.76, "asymmetry": 0.96, "Vzz_axis": "towards a neighbouring O", "isotope": "55Mn", "quadrupole_coupling_size_MHz": 6.07, "highest_NQR_line_MHz": 1.62}, "Mn2": {"Vzz_1e21_V_per_m2": 1.13, "asymmetry": 0.63, "Vzz_axis": "towards a neighbouring O", "isotope": "55Mn", "quadrupole_coupling_size_MHz": 9.06, "highest_NQR_line_MHz": 2.55}, "Mn3": {"Vzz_1e21_V_per_m2": 0.98, "asymmetry": 0.45, "Vzz_axis": "towards a neighbouring O", "isotope": "55Mn", "quadrupole_coupling_size_MHz": 7.85, "highest_NQR_line_MHz": 2.27}, "Sn": {"Vzz_1e21_V_per_m2": 1.35, "asymmetry": 0.97}, "P1": {"Vzz_1e21_V_per_m2": 1.35, "asymmetry": 0.69}, "P2": {"Vzz_1e21_V_per_m2": 1.41, "asymmetry": 0.27}, "P3": {"Vzz_1e21_V_per_m2": 1.78, "asymmetry": 0.46}, "P4": {"Vzz_1e21_V_per_m2": 1.25, "asymmetry": 0.53}, "P5": {"Vzz_1e21_V_per_m2": 1.15, "asymmetry": 0.28}, "P6": {"Vzz_1e21_V_per_m2": 0.89, "asymmetry": 0.5}, "O1": {"Vzz_1e21_V_per_m2": 11.3, "asymmetry": 0.41, "isotope": "17O", "quadrupole_coupling_size_MHz": 7.0, "highest_NQR_line_MHz": 2.04}, "O2": {"Vzz_1e21_V_per_m2": 8.75, "asymmetry": 0.58, "isotope": "17O", "quadrupole_coupling_size_MHz": 5.42, "highest_NQR_line_MHz": 1.54}, "O3": {"Vzz_1e21_V_per_m2": 11.5, "asymmetry": 0.33, "isotope": "17O", "quadrupole_coupling_size_MHz": 7.13, "highest_NQR_line_MHz": 2.1}, "O4": {"Vzz_1e21_V_per_m2": 8.66, "asymmetry": 0.76, "isotope": "17O", "quadrupole_coupling_size_MHz": 5.36, "highest_NQR_line_MHz": 1.47}, "O5": {"Vzz_1e21_V_per_m2": 9.09, "asymmetry": 0.62, "isotope": "17O", "quadrupole_coupling_size_MHz": 5.63, "highest_NQR_line_MHz": 1.58}, "O6": {"Vzz_1e21_V_per_m2": 10.7, "asymmetry": 0.37, "isotope": "17O", "quadrupole_coupling_size_MHz": 6.6, "highest_NQR_line_MHz": 1.93}, "O7": {"Vzz_1e21_V_per_m2": 11.1, "asymmetry": 0.34, "isotope": "17O", "quadrupole_coupling_size_MHz": 6.86, "highest_NQR_line_MHz": 2.01}, "O8": {"Vzz_1e21_V_per_m2": 11.0, "asymmetry": 0.28, "isotope": "17O", "quadrupole_coupling_size_MHz": 6.79, "highest_NQR_line_MHz": 2.0}, "O9": {"Vzz_1e21_V_per_m2": 11.2, "asymmetry": 0.28, "isotope": "17O", "quadrupole_coupling_size_MHz": 6.93, "highest_NQR_line_MHz": 2.05}, "O10": {"Vzz_1e21_V_per_m2": 10.8, "asymmetry": 0.28, "isotope": "17O", "quadrupole_coupling_size_MHz": 6.68, "highest_NQR_line_MHz": 1.98}, "O11": {"Vzz_1e21_V_per_m2": 10.4, "asymmetry": 0.33, "isotope": "17O", "quadrupole_coupling_size_MHz": 6.44, "highest_NQR_line_MHz": 1.89}, "O12": {"Vzz_1e21_V_per_m2": 9.79, "asymmetry": 0.61, "isotope": "17O", "quadrupole_coupling_size_MHz": 6.06, "highest_NQR_line_MHz": 1.71}, "O13": {"Vzz_1e21_V_per_m2": 8.86, "asymmetry": 0.61, "isotope": "17O", "quadrupole_coupling_size_MHz": 5.48, "highest_NQR_line_MHz": 1.55}, "O14": {"Vzz_1e21_V_per_m2": 11.3, "asymmetry": 0.25, "isotope": "17O", "quadrupole_coupling_size_MHz": 7.0, "highest_NQR_line_MHz": 2.08}, "O15": {"Vzz_1e21_V_per_m2": 9.43, "asymmetry": 0.61, "isotope": "17O", "quadrupole_coupling_size_MHz": 5.84, "highest_NQR_line_MHz": 1.65}, "O16": {"Vzz_1e21_V_per_m2": 10.6, "asymmetry": 0.41, "isotope": "17O", "quadrupole_coupling_size_MHz": 6.57, "highest_NQR_line_MHz": 1.91}, "O17": {"Vzz_1e21_V_per_m2": 11.3, "asymmetry": 0.2, "isotope": "17O", "quadrupole_coupling_size_MHz": 7.0, "highest_NQR_line_MHz": 2.08}, "O18": {"Vzz_1e21_V_per_m2": 9.13, "asymmetry": 0.62, "isotope": "17O", "quadrupole_coupling_size_MHz": 5.65, "highest_NQR_line_MHz": 1.59}, "O19": {"Vzz_1e21_V_per_m2": 11.1, "asymmetry": 0.53, "isotope": "17O", "quadrupole_coupling_size_MHz": 6.85, "highest_NQR_line_MHz": 1.96}, "O20": {"Vzz_1e21_V_per_m2": 11.4, "asymmetry": 0.32, "isotope": "17O", "quadrupole_coupling_size_MHz": 7.05, "highest_NQR_line_MHz": 2.08}, "O21": {"Vzz_1e21_V_per_m2": 11.4, "asymmetry": 0.5, "isotope": "17O", "quadrupole_coupling_size_MHz": 7.06, "highest_NQR_line_MHz": 2.03}, "O22": {"Vzz_1e21_V_per_m2": 11.3, "asymmetry": 0.23, "isotope": "17O", "quadrupole_coupling_size_MHz": 6.97, "highest_NQR_line_MHz": 2.07}, "O23": {"Vzz_1e21_V_per_m2": 9.32, "asymmetry": 0.52, "isotope": "17O", "quadrupole_coupling_size_MHz": 5.77, "highest_NQR_line_MHz": 1.65}, "O24": {"Vzz_1e21_V_per_m2": 12.1, "asymmetry": 0.27, "isotope": "17O", "quadrupole_coupling_size_MHz": 7.48, "highest_NQR_line_MHz": 2.21}}}, "structure": {"cell": {"a": 8.186, "b": 8.209, "c": 8.637, "alpha": 61.69, "beta": 89.78, "gamma": 60.17}, "sites": [["Mn", "1a", 0, 0, 0], ["Mn", "1a", 0.2104, 0.5771, 0.6297], ["Mn", "1a", 0.7126, 0.5916, 0.1074], ["Sn", "1a", 0.4989, 0.0181, 0.4696], ["P", "1a", 0.0954, 0.0884, 0.2974], ["P", "1a", 0.3174, 0.086, 0.8084], ["P", "1a", 0.3973, 0.5181, 0.3007], ["P", "1a", 0.6013, 0.5031, 0.8111], ["P", "1a", 0.8303, 0.7826, 0.3029], ["P", "1a", 0.8965, 0.7923, 0.8056], ["O", "1a", 0.1029, 0.6683, 0.7877], ["O", "1a", 0.1143, 0.0637, 0.1301], ["O", "1a", 0.153, 0.8699, 0.4726], ["O", "1a", 0.1675, 0.0215, 0.8473], ["O", "1a", 0.2028, 0.6994, 0.1389], ["O", "1a", 0.2309, 0.159, 0.3113], ["O", "1a", 0.2428, 0.3028, 0.7987], ["O", "1a", 0.3436, 0.1123, 0.6269], ["O", "1a", 0.3598, 0.4884, 0.4823], ["O", "1a", 0.4576, 0.4433, 0.7906], ["O", "1a", 0.4734, 0.3078, 0.3015], ["O", "1a", 0.5145, 0.9014, 0.9676], ["O", "1a", 0.5445, 0.5865, 0.2649], ["O", "1a", 0.5571, 0.7098, 0.635], ["O", "1a", 0.5862, 0.5348, 0.9747], ["O", "1a", 0.621, 0.9047, 0.3116], ["O", "1a", 0.7434, 0.9385, 0.6187], ["O", "1a", 0.8132, 0.312, 0.8502], ["O", "1a", 0.8517, 0.9686, 0.1577], ["O", "1a", 0.8601, 0.6175, 0.2503], ["O", "1a", 0.8662, 0.6127, 0.9488], ["O", "1a", 0.8772, 0.9498, 0.8627], ["O", "1a", 0.881, 0.2727, 0.2607], ["O", "1a", 0.9814, 0.6493, 0.4914]], "relaxed_in": "r²SCAN+U (U = 1.7 eV on Mn)", "starting_structure": "a calculated one from the Alexandria database"}, "ground_state": {"method": "r²SCAN+U", "program": "dft", "energy_above_hull_meV_per_atom": 87, "magnetic_order": "antiferromagnetic", "kind_of_order_is_decided_in_this_method": false}, "notes_on_the_results": {"notes": ["By Löwdin's projections, Mn1's d orbitals hold 4.88 electrons, and dxy + dx²−y² − (dxz + dyz)/2 − dz² is +0.01, with z along the axis of Vzz; Mn2's d orbitals hold 4.85 electrons, and dxy + dx²−y² − (dxz + dyz)/2 − dz² is +0.01, with z along the axis of Vzz; Mn3's d orbitals hold 4.87 electrons, and dxy + dx²−y² − (dxz + dyz)/2 − dz² is +0.02, with z along the axis of Vzz. These counts move charge from anions to cations, so they compare only between sites with like neighbours, and to about 0.03 electron. A positive imbalance makes Vzz more positive, but uneven p orbitals, which aren't counted, often outweigh it.", "Where the asymmetry is near 1, Vzz's sign and axis say little.", "The remaining notes are on the crystal's structure and ground state.", "The crystal's relaxation began in space group R3 with 34 atoms in the primitive cell, and didn't keep that symmetry.", "The magnetic order is undecided, since the lowest states are too close to rank with confidence.", "Against the structure on which the magnetic orders were first compared, the lowest one's relaxation shifts atoms by up to 0.20 Å.", "The magnetic order is in doubt, since the runs that ranked the orders may have filled the orbitals differently.", "The electrons with a U may settle in several states, and this is the lowest that a search found in this cell.", "The ground state's band edges weren't searched for again with spin–orbit coupling, so its gap with that may be too wide."]}, "run_times": {"this_property": ["r²SCAN+U single point with electric field gradients (68 atoms, 108 k-points, spin-polarised): 4.3 min on 32 vCPUs (AMD EPYC).", "r²SCAN+U single point (68 atoms, 108 k-points, spin-polarised): 5.8 min on 32 vCPUs (AMD EPYC).", "Together these used 5.4 vCPU-hours."]}}